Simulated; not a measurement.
{"formula": "Zn4Te3Se", "space_group": "P-43m", "property": "point defect", "of": {"defect": "Se vacancy"}, "method": {"name": "DD-RSH-CAM supercell at one k-point, with the atoms held where r²SCAN+rVV10 left them after a search in PBEsol, and corrected for its size", "program": "VASP 6.6.1, with our DFT code for the band gap and the permittivities, and pydefect 0.10.1 for the correction", "known_error": "Seven anion vacancies' levels were 0.2 eV from measured ones on average."}, "notes": ["Charges from +2 to 0 were calculated, in a supercell of 48 atoms whose images lie 10.3 Å apart. There, at one mean-value k-point, away from Γ, VASP relaxed seven defect structures with PBEsol, and then, with r²SCAN+rVV10, the best at each charge that the defect held. A relaxation stops, often at its first step in the second functional, once it is predicted to gain under 4 meV more in the first or 8 meV in the second, and that gain is counted. One that runs out of steps may have up to 50 meV left. The size correction (after Kumagai and Oba) uses a static permittivity of 10.2.", "The remaining notes are on the crystal's structure and ground state.", "The gap in r²SCAN+rVV10 is typically 20 to 30% too narrow, by our tests.", "With spin–orbit coupling a gap in r²SCAN+rVV10 is usually too narrow, so it needn't be nearer the real one than the gap without."], "caution": "Some of these results are doubtful; see the notes after them.", "structure": {"cell": {"a": 5.974}, "sites": [["Zn", "4e", 0.2406, 0.2406, 0.2406], ["Te", "3c", 0, 0.5, 0.5], ["Se", "1a", 0, 0, 0]], "relaxed_in": "r²SCAN+rVV10", "starting_structure": "an ordered model of a disordered alloy, made by putting other elements into a structure from the Materials Project or the Crystallography Open Database and relaxing it with the learned potential PET-OMat"}, "values": {"host_band_gap_eV": 2.53, "stable_charges": null, "transition_levels": [{"charges": "+2/0", "above_valence_band_eV": 1.2, "below_conduction_band_eV": 1.33}]}, "ground_state": {"method": "r²SCAN+rVV10", "program": "our DFT code", "energy_above_hull_meV_per_atom": 18, "magnetic_order": "none"}, "notes_on_the_results": {"notes": ["VASP then ran DD-RSH-CAM on three of the defect's structures and on the perfect cell, with the atoms held. Those are the states that were stable in r²SCAN or might become so, and the hybrid hasn't tested any other charge. The valence-band top is the perfect cell's highest level, moved by r²SCAN's step from its k-point to the true top, and the gap of 2.5 eV is DD-RSH-CAM's by our DFT code. These values leave out spin–orbit coupling, which narrows the ground state's gap by 0.24 eV. DD-RSH-CAM's share of exact exchange falls from 100% at short range to 13% at long range, which is the inverse of the crystal's electronic permittivity, and is half way between at 0.4 Å.", "The study in r²SCAN has these doubts. A separate search, for the crystal's doping limits, found this defect lower, with a formation energy at the valence-band top of 4.17 eV at a charge of −1, 5.48 eV at −2 and 8.12 eV at −3. So which charges are stable isn't settled, nor is any level or energy that this undercuts. With the Fermi level at the conduction-band bottom, Te on Se's site and a distant vacancy of Te together cost 1.1 eV less, so there this vacancy may turn into such a pair. The hybrid ran only on its structures, so a level beside a charge of −1, −2 and −3 isn't settled here either.", "As the Fermi level rises through the gap, the defect's charge seems to go from +2 to 0. (+2/0) lies 1.20 eV above the valence-band top and 1.33 eV below the conduction-band bottom. It takes more than one electron at once (negative U), and there the charge +1 lies 0.50 eV higher. No negative state was found to be stable in the gap.", "Counting from the valence-band top, the study from r²SCAN+rVV10's energies, in HSE06's gap of 2.1 eV, has (+2/0) at 0.97 eV. That puts (+2/0) 1.12 eV below HSE06's conduction-band bottom.", "At a charge of +2, its 4 nearest Zn (at first 2.49 Å away) move about 0.8 Å outwards. At a charge of 0, its 4 nearest Zn (at first 2.49 Å away) move by up to 0.7 Å outwards and 0.7 Å inwards.", "No run was made at a negative charge, since the search stops where PBEsol shows no level of the defect's own for more electrons, so such a state isn't ruled out."]}, "run_times": {"this_property": ["Our DFT code, r²SCAN DFPT permittivity and Born charges with their ground state (8 atoms, 5×5×5 k-mesh, 5×5×5 k-mesh for the density and further k-points of its own for the field's response): 55 s on 4 vCPUs (AMD EPYC).", "Our DFT code, RPA@r²SCAN dielectric matrix at one q-point with its ground state (8 atoms, 4 k-points, 890 empty bands, 150 eV screening cutoff): 13 s on 16 vCPUs (AMD EPYC).", "Our DFT code, DD-RSH-CAM single point (8 atoms, 54 k-points): 23 s on 16 vCPUs (AMD EPYC).", "Our DFT code, DD-RSH-CAM's screened stand-in single point with band energies (8 atoms, 54 k-points, bands at 1 k-point): 30 s on 16 vCPUs (AMD EPYC).", "Our DFT code, r²SCAN single point, 2 runs (8 atoms): 5 s (54 k-points) and 8 s (256 k-points) on 4 vCPUs (AMD EPYC 9R45).", "Our DFT code, r²SCAN single point with band energies, 3 runs (8 atoms): from 6 s (5×5×5 k-mesh, bands at 4 k-points) to 14 s (54 k-points, bands at 19 k-points) on 4 vCPUs, summing to 33 s.", "Our DFT code, HSE06 single point with band energies (8 atoms, 54 k-points, bands at 1 k-point): 15 s on 16 vCPUs (AMD EPYC).", "Our DFT code, r²SCAN DFPT Γ-point phonons, permittivity and Born charges with their ground state (8 atoms, 5×5×5 k-mesh, 5×5×5 k-mesh for the density and further k-points of its own for the field's response): 30 s on 16 vCPUs (AMD EPYC).", "pydefect, finite-size charge corrections, 8 runs: 2 s each on 4 vCPUs (Intel Xeon), summing to 16 s.", "Its runs, timed or not, include those on the perfect crystal, and the semilocal search for the defect's structures."]}}